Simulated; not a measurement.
{"series": "Loss of an alkene from X in AsX3, in the gas", "what_changes": "the ligand X", "about": "These values are gathered from the members' own records, and the series may have further members that aren't given here. A pair of members is compared in the methods that have both. The methods disagree on it if two put it in opposite orders, each by more than any stated margin, and it's otherwise too close to tell if one is within that margin. Signs are counted likewise. A percentage is null where the mean size is within the margin. Agreement between methods doesn't show that they're right.", "quantities": [{"quantity": "the reaction's enthalpy at 298 K, in kJ/mol", "methods_and_checks": ["Single points, in Gaussian bases, on PBE0-D3(BJ) structures, with shared vibrational and spin–orbit terms. CCSD(T) is in a triple-zeta basis, with MP2's correction to quadruple zeta. A member may never have been made. The check that follows covers only the members that are marked as within it. On 16 measured enthalpies of reductive elimination (of H2, CH4, SiH4 or a halogen, mostly from groups 13 and 14), ωB97M-V is off by a mean of 11 kJ/mol (3.7%), and passes the marks that were set beforehand."], "members": [{"member": "As(NHtBu)3 (X = NHtBu, tert-butylamido)", "ωB97M-V": 68.8, "PBE0-D3(BJ)": 74.2, "r²SCAN-D4": 66.8, "ωB97M(2)": 72.1, "CCSD(T)": 69.7}, {"member": "As(NEt2)3 (X = NEt2, diethylamido)", "ωB97M-V": 74.2, "PBE0-D3(BJ)": 85.6, "r²SCAN-D4": 75.8, "ωB97M(2)": 75.6, "CCSD(T)": 70.7}, {"member": "As(NiPr2)3 (X = NiPr2, diisopropylamido)", "ωB97M-V": 46.7, "PBE0-D3(BJ)": 50.4, "r²SCAN-D4": 36.7, "ωB97M(2)": 43.6}, {"member": "As(OEt)3 (X = OEt, ethoxo)", "ωB97M-V": 52.9, "PBE0-D3(BJ)": 65.3, "r²SCAN-D4": 60.0, "ωB97M(2)": 56.0, "CCSD(T)": 50.7}, {"member": "As(OiPr)3 (X = OiPr, isopropoxo)", "ωB97M-V": 60.7, "PBE0-D3(BJ)": 68.2, "r²SCAN-D4": 64.4, "ωB97M(2)": 64.3, "CCSD(T)": 60.1}, {"member": "As(OtBu)3 (X = OtBu, tert-butoxo)", "ωB97M-V": 58.0, "PBE0-D3(BJ)": 59.4, "r²SCAN-D4": 56.6, "ωB97M(2)": 60.0, "CCSD(T)": 57.1}], "agreement": {"margin": 4.0, "all methods": {"on_each_member's_sign": {"agree": 6, "disagree": 0}, "on_each_pair's_order": {"agree": 10, "disagree": 1, "too_close_to_tell": 4}}, "PBE0-D3(BJ) against ωB97M-V": {"on_each_member's_sign": {"agree": 6, "disagree": 0}, "on_each_pair's_order": {"agree": 12, "disagree": 1, "too_close_to_tell": 2}, "mean_difference": 6.97, "mean_absolute_difference_as_percent_of_the_mean_size": 11.6, "mean_absolute_difference_in_changes_between_members_as_percent_of_their_mean_size": 42.7}, "r²SCAN-D4 against ωB97M-V": {"on_each_member's_sign": {"agree": 6, "disagree": 0}, "on_each_pair's_order": {"agree": 12, "disagree": 0, "too_close_to_tell": 3}, "mean_difference": -0.167, "mean_absolute_difference_as_percent_of_the_mean_size": 7.1, "mean_absolute_difference_in_changes_between_members_as_percent_of_their_mean_size": 56.2}, "ωB97M(2) against ωB97M-V": {"on_each_member's_sign": {"agree": 6, "disagree": 0}, "on_each_pair's_order": {"agree": 12, "disagree": 0, "too_close_to_tell": 3}, "mean_difference": 1.72, "mean_absolute_difference_as_percent_of_the_mean_size": 4.6, "mean_absolute_difference_in_changes_between_members_as_percent_of_their_mean_size": 21.4}, "CCSD(T) against ωB97M-V": {"on_each_member's_sign": {"agree": 5, "disagree": 0}, "on_each_pair's_order": {"agree": 8, "disagree": 0, "too_close_to_tell": 2}, "mean_difference": -1.26, "mean_absolute_difference_as_percent_of_the_mean_size": 2.6, "mean_absolute_difference_in_changes_between_members_as_percent_of_their_mean_size": 19.5}}}, {"quantity": "the saddle point's enthalpy over the separate reactants at 298 K, in kJ/mol", "methods_and_checks": ["Single points, in Gaussian bases, on PBE0-D3(BJ) structures, with shared vibrational and spin–orbit terms. CCSD(T) is in a triple-zeta basis, with MP2's correction to quadruple zeta. A member may never have been made. The check that follows covers only the members that are marked as within it. A check on 9 measured activation energies (of β-hydride elimination from alkyls of B, Al and Ga, and of the decay of SiH4, Si2H6 and GeH4) missed its marks, as only 5 gave a saddle in PBE0. With ωB97M-V added for such saddles, 9 of the same cases give one, and ωB97M-V is off by a mean of 10 kJ/mol (6.3%), and most on Si2H6, whose saddle lies under its products. Its changes between like molecules are 83% off, and too few are clear for a verdict."], "members": [{"member": "As(NHtBu)3 (X = NHtBu, tert-butylamido)", "ωB97M-V": 278.9, "PBE0-D3(BJ)": 270.8, "r²SCAN-D4": 267.4, "ωB97M(2)": 282.0, "CCSD(T)": 281.8}, {"member": "As(NEt2)3 (X = NEt2, diethylamido)", "ωB97M-V": 264.6, "PBE0-D3(BJ)": 256.4, "r²SCAN-D4": 251.1, "ωB97M(2)": 265.3, "CCSD(T)": 263.1}, {"member": "As(NiPr2)3 (X = NiPr2, diisopropylamido)", "ωB97M-V": 265.8, "PBE0-D3(BJ)": 256.7, "r²SCAN-D4": 247.9, "ωB97M(2)": 265.2}, {"member": "As(OEt)3 (X = OEt, ethoxo)", "ωB97M-V": 247.3, "PBE0-D3(BJ)": 242.7, "r²SCAN-D4": 227.8, "ωB97M(2)": 248.0, "CCSD(T)": 250.1}, {"member": "As(OiPr)3 (X = OiPr, isopropoxo)", "ωB97M-V": 241.0, "PBE0-D3(BJ)": 235.3, "r²SCAN-D4": 219.7, "ωB97M(2)": 242.7, "CCSD(T)": 246.8}, {"member": "As(OtBu)3 (X = OtBu, tert-butoxo)", "ωB97M-V": 218.7, "PBE0-D3(BJ)": 209.4, "r²SCAN-D4": 192.9, "ωB97M(2)": 219.8, "CCSD(T)": 225.4}], "agreement": {"margin": 4.0, "all methods": {"on_each_member's_sign": {"agree": 6, "disagree": 0}, "on_each_pair's_order": {"agree": 13, "disagree": 0, "too_close_to_tell": 2}}, "PBE0-D3(BJ) against ωB97M-V": {"on_each_member's_sign": {"agree": 6, "disagree": 0}, "on_each_pair's_order": {"agree": 14, "disagree": 0, "too_close_to_tell": 1}, "mean_difference": -7.5, "mean_absolute_difference_as_percent_of_the_mean_size": 3.0, "mean_absolute_difference_in_changes_between_members_as_percent_of_their_mean_size": 8.6}, "r²SCAN-D4 against ωB97M-V": {"on_each_member's_sign": {"agree": 6, "disagree": 0}, "on_each_pair's_order": {"agree": 14, "disagree": 0, "too_close_to_tell": 1}, "mean_difference": -18.3, "mean_absolute_difference_as_percent_of_the_mean_size": 7.2, "mean_absolute_difference_in_changes_between_members_as_percent_of_their_mean_size": 24.6}, "ωB97M(2) against ωB97M-V": {"on_each_member's_sign": {"agree": 6, "disagree": 0}, "on_each_pair's_order": {"agree": 14, "disagree": 0, "too_close_to_tell": 1}, "mean_difference": 1.12, "mean_absolute_difference_as_percent_of_the_mean_size": 0.5, "mean_absolute_difference_in_changes_between_members_as_percent_of_their_mean_size": 5.6}, "CCSD(T) against ωB97M-V": {"on_each_member's_sign": {"agree": 5, "disagree": 0}, "on_each_pair's_order": {"agree": 9, "disagree": 0, "too_close_to_tell": 1}, "mean_difference": 3.34, "mean_absolute_difference_as_percent_of_the_mean_size": 1.6, "mean_absolute_difference_in_changes_between_members_as_percent_of_their_mean_size": 13.5}}}]}